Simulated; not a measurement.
{"formula": "TlTbTe2", "space_group": "R-3m", "property": "orbital make-up of the electronic states", "method": {"name": "r²SCAN+rVV10, with Löwdin's projections of the states", "program": "our DFT code", "known_error": "In our tests on 61 crystals, our DFT code and VASP agreed within 0.05 eV on a centre and 1 point on a share nine times in ten, but another choice of orbitals often changes a share by 10 to 60% of itself, and typically moves a centre by 0.1 eV, or by 0.3 for an early metal's d and 0.7 for a metal's p."}, "notes": ["Our DFT code projects the states on free atoms' orbitals, made orthogonal by Löwdin's method, and our own script averages over energy, so counts and shares are approximate.", "A shell's centre is the mean energy of the middle 80% of its filled states, over all its element's atoms, and its marks are the means around their 10% and 90% points. Its count includes its share of the bonds, so a formally empty shell has one too.", "Energies are from the valence-band top, and states are counted down to −17 eV. A shell may have gaps between its marks, so its centre is a mean and needn't be a level. Weight in a distant band can pull a mark far out, and the centre too.", "The shares of the highest filled and the lowest empty state are means over any states that are degenerate with them. Those within 0.3 eV can differ, since a flatter band nearby can outweigh that state.", "The rest of the states lies in shells that aren't named, such as most elements' outer s, or in no orbital, as between the atoms. Most metals' empty p shells aren't projected on, so their neighbours' counts and shares take in part of that weight.", "The d shell of Tb is wide enough to take in part of the neighbours' states, so its weight in the filled states can be too high.", "These states are calculated without spin–orbit coupling, which would split Te 5p and Tl 6p.", "The remaining notes are on the crystal's structure and ground state.", "Tb is calculated as trivalent, with its 4f electrons held in the core, so their moment and levels are left out. Its PAW file is pslibrary's, regenerated with an added f projector that was set by agreement with VASP.", "Without spin–orbit coupling, a narrow gap in r²SCAN+rVV10 of a compound of Sb, Te, Hg or Tl can be too wide as well as too narrow.", "With spin–orbit coupling a gap in r²SCAN+rVV10 is usually too narrow, so it needn't be nearer the real one than the gap without.", "The ground state's values with spin–orbit coupling are our DFT code's without it, plus the changes that VASP finds in r²SCAN, since our DFT code can't add it with our PAW files that hold 4f electrons in the core."], "caution": "The crystal's structure or ground state is in some doubt; see the notes after the results.", "values": {"filled_shells": {"Tl 6s": {"electrons_per_atom": 1.9, "centre_eV": -5.46, "lower_mark_eV": -6.6, "upper_mark_eV": -1.8}, "Tl 6p": {"electrons_per_atom": 1.0, "centre_eV": null, "lower_mark_eV": null, "upper_mark_eV": -2.2}, "Tb 5d": {"electrons_per_atom": 1.9, "centre_eV": null, "lower_mark_eV": null, "upper_mark_eV": -1.8}, "Te 5s": {"electrons_per_atom": 1.7, "centre_eV": -11.29, "lower_mark_eV": -12.0, "upper_mark_eV": -10.0}, "Te 5p": {"electrons_per_atom": 4.5, "centre_eV": -2.77, "lower_mark_eV": -4.6, "upper_mark_eV": -1.6}}, "shares_within_0.3_eV_of_the_valence_band_top_percent": {"Te 5p": 72, "Tl 6s": 22, "Tb 5d": 2, "Tl 6p": 2, "Te 5s": 1, "the rest": 1}, "shares_within_0.3_eV_of_the_conduction_band_bottom_percent": {"Tb 5d": 79, "Te 5p": 9, "Tl 6p": 2, "Te 5s": 1, "the rest": 9}, "shares_of_the_highest_filled_state_percent": {"Te 5p": 75, "Tl 6s": 23, "Te 5s": 1, "the rest": 1}, "shares_of_the_lowest_empty_state_percent": {"Tb 5d": 79, "Te 5p": 9, "Te 5s": 1, "the rest": 10}}, "structure": {"cell": {"a": 4.416, "c": 24.267}, "sites": [["Tl", "3a", 0, 0, 0], ["Tb", "3b", 0, 0, 0.5], ["Te", "6c", 0, 0, 0.2388]], "relaxed_in": "r²SCAN+rVV10", "starting_structure": "a calculated one from the Materials Project"}, "ground_state": {"method": "r²SCAN+rVV10", "program": "our DFT code", "energy_above_hull_meV_per_atom": 0, "magnetic_order_without_4f_moments": "none"}, "notes_on_the_results": {"notes": ["Part of Tl 6p lies far down, among the s bands, which pull its lower mark down to −11.4 eV, and can pull its centre too, which comes out at −4.79 eV, so neither is given as a value.", "Part of Tb 5d lies far down, among the s bands, which pull its lower mark down to −9.7 eV, and can pull its centre too, which comes out at −3.34 eV, so neither is given as a value.", "The remaining notes are on the crystal's structure and ground state.", "The ground state's band edges weren't searched for again with spin–orbit coupling, so its gap with that may be too wide."]}, "run_times": {"this_property": ["Our DFT code, r²SCAN+rVV10 single point with density of states (4 atoms, 8×8×8 k-mesh, 15×15×15 k-mesh for the density of states): 14 s on 16 vCPUs (AMD EPYC)."]}}